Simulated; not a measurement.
{"formula": "Ga2S3", "space_group": "Cm", "property": "relaxed structure and formation energy", "method": {"name": "r²SCAN+rVV10", "program": "dft", "known_error": "On compounds with a large volume per atom in our tests, it missed measured formation enthalpies by 0.06 eV per atom and volumes by 1.7% on average. Its competing phases and elements may have used one too. Put on one zero, their energies agreed within 0.13 meV per atom in nine of ten, but about one magnetic run in fifty ended in another state."}, "notes": ["A learned potential took the relaxation's first steps, and DFT finished it. No distortion of lower symmetry was looked for, except any that an order of spins or orbitals brings, so the crystal may be unstable against one.", "The hull is built from a list of measured and predicted phases of these elements, in the same method. Most of those were relaxed by a learned potential and then loosely by DFT, which in a few left the potential's cell as it was.", "A label such as Ga1 counts that element's sites, in the structure's order.", "The formation energy is relative to α-Ga and orthorhombic S₈.", "The gap in r²SCAN+rVV10 is typically 20 to 30% too narrow, by our tests."], "values": {"formation_energy_eV_per_atom": -0.795, "energy_above_hull_meV_per_atom": 21, "cohesive_energy_eV_per_atom": 3.85, "band_gap_eV": 1.96, "gap_is_direct": true, "least_direct_gap_eV": 1.96, "density_g_per_cm3": 3.34, "volume_Å3_per_atom": 23.42, "magnetic_order": "none", "dimensions_of_bonding": 3, "is_polar": true, "nearest_neighbours_Å": {"Ga–S": 2.18}, "neighbours": {"Ga1, Ga2, Ga3 and Ga4": "4 S at 2.18 to 2.37 Å [GaS₄ tetrahedron, angles 101 to 121°]", "S1 and S6": "2 Ga at 2.18 to 2.23 Å (103 to 104° apart)", "S2, S3, S4 and S5": "3 Ga at 2.25 to 2.37 Å"}, "shortest_distances_of_other_pairs_Å": {"Ga–Ga": 3.44}, "lowest_mixture_of_other_formulas": [{"formula": "Ga7S10", "space_group": "R32", "share_of_atoms": 0.971, "formation_energy_eV_per_atom": -0.803, "structure_is_by_analogy": true}, {"formula": "S", "share_of_atoms": 0.029}], "energy_above_that_mixture_meV_per_atom": -15}, "measured": ["Measured on Ga2S3 (monoclinic, Cc): band gap 3.05 eV (single crystal, 300 K, thermoreflectance).", "Measured on Ga2S3 (Cc): band gap 3.4 eV.", "Measured on Ga2S3 (Cc): band gap 3.2 eV.", "Measured on Ga2S3 (Cc): band gap 2.8 eV.", "Measured on Ga2S3 (Cc): cohesive energy 3.92 eV per atom (heats of formation).", "Measured on Ga2S3 (β): density 3.63 g/cm³ (300 K).", "Measured on Ga2S3 (α, monoclinic, Cc): density 3.74 g/cm³.", "Measured on Ga2S3 (Cc): density 3.65 g/cm³ (298 K).", "Measured on Ga2S3 (Cc): formation enthalpy -122.8 kcal/mol (298 K).", "Measured on Ga2S3 (Cc): formation enthalpy -516.3 kJ/mol (298 K).", "Measured on Ga2S3 (Cc): formation enthalpy -516 kJ/mol (298 K, thermochemical tables).", "Measured on Ga2S3 (Cc): volume 21.34 Å³/atom (294 K, diffraction)."], "structure": {"cell": {"a": 15.758, "b": 3.666, "c": 8.907, "beta": 114.42}, "sites": [["Ga", "2a", 0, 0, 0], ["Ga", "2a", 0.0603, 0, 0.418], ["Ga", "2a", 0.296, 0, 0.6751], ["Ga", "2a", 0.6419, 0, 0.8133], ["S", "2a", 0.1999, 0, 0.4146], ["S", "2a", 0.2399, 0, 0.8783], ["S", "2a", 0.5289, 0, 0.5553], ["S", "2a", 0.5967, 0, 0.0264], ["S", "2a", 0.8942, 0, 0.7275], ["S", "2a", 0.9368, 0, 0.1767]], "relaxed_in": "r²SCAN+rVV10", "before_relaxation": {"source": "a calculated one from the Alexandria database", "space_group": "Cm", "cell": {"a": 16.355, "b": 3.709, "c": 9.082, "beta": 114.72}, "sites": [["Ga", "2a", 0, 0, 0], ["Ga", "2a", 0.0637, 0, 0.4227], ["Ga", "2a", 0.2938, 0, 0.6834], ["Ga", "2a", 0.641, 0, 0.8143], ["S", "2a", 0.2003, 0, 0.4241], ["S", "2a", 0.2373, 0, 0.8826], ["S", "2a", 0.5313, 0, 0.5575], ["S", "2a", 0.5939, 0, 0.0221], ["S", "2a", 0.89, 0, 0.7332], ["S", "2a", 0.9435, 0, 0.1818]]}}, "notes_on_the_results": {"notes": ["Through their 4 S, Ga1 and Ga3 each share corners with 7 Ga (Ga–S–Ga 103 to 110°). Through its 4 S, Ga2 shares corners with 6 Ga (Ga–S–Ga 102 to 106°). Through its 4 S, Ga4 shares corners with 8 Ga (Ga–S–Ga 104 to 109°).", "The crystal lies 21 meV per atom above another structure of this formula, a measured one (COD 8101056) in space group Cc. That structure has a formation energy of −0.816 eV per atom and 21.5 Å³ per atom, and is listed with 10 atoms in its primitive cell. On its own mesh of k-points, that structure's gap is 2.3 eV in r²SCAN+rVV10.", "No moments survive from a start with parallel spins.", "The band gap is direct, at Γ."]}, "run_times": {"relaxation_and_ground_state": ["The learned potential PET-MAD, first guess at the structure, which DFT may not use (10 atoms): 7 s on 4 vCPUs (AMD EPYC).", "r²SCAN+rVV10 single point, 2 runs (10 atoms): 17 s (48 k-points, spin-polarised) and 22 s (160 k-points) on 4 vCPUs (AMD EPYC).", "r²SCAN+rVV10 relaxation (10 atoms, 48 k-points, 6 steps): 9 s on 16 vCPUs (AMD EPYC).", "r²SCAN+rVV10 single point with band energies (10 atoms, 60 k-points, bands at 89 k-points): 14 s on 16 vCPUs (AMD EPYC).", "r²SCAN+rVV10 single point with band energies (10 atoms, 60 k-points, bands at 16 k-points): 17 s on 4 vCPUs (AMD EPYC).", "Together these used 10 vCPU-minutes."]}}